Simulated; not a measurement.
{"formula": "CuCd2GaTe4", "space_group": "I-42m", "property": "band gap", "method": {"name": "HSE06, without phonons or spin–orbit coupling, but for the values that name the coupling", "program": "dft", "known_error": "In our tests on 80 compounds of Cu or Ag, HSE06 missed the measured gap by 0.35 eV on average, and was usually too narrow."}, "notes": ["The change that spin–orbit coupling makes to the gap is from HSE06 made self-consistent with it."], "values": {"band_gap_eV": 1.34, "gap_type": "direct", "valence_top_at": "Γ", "conduction_bottom_at": "Γ", "least_direct_gap_eV": 1.34, "band_gap_with_spin_orbit_eV": 1.06, "least_direct_gap_with_spin_orbit_eV": 1.06}, "structure": {"cell": {"a": 6.219, "c": 12.655}, "sites": [["Cu", "2a", 0, 0, 0], ["Cd", "4d", 0, 0.5, 0.25], ["Ga", "2b", 0, 0, 0.5], ["Te", "8i", 0.246, 0.246, 0.1125]], "relaxed_in": "r²SCAN+rVV10", "starting_structure": "a calculated one from the Materials Project"}, "ground_state": {"method": "r²SCAN+rVV10", "program": "dft", "energy_above_hull_meV_per_atom": 24, "band_gap_eV": 0.79, "band_gap_with_spin_orbit_eV": 0.58, "magnetic_order": "none"}, "run_times": {"this_property": ["HSE06 single point with band energies (8 atoms, 75 k-points, bands at 1 k-point): 73 s on 16 vCPUs (AMD EPYC).", "HSE06 single point (8 atoms, 16 k-points): 22 s on 16 vCPUs (AMD EPYC).", "HSE06+SOC single point (8 atoms, 16 k-points): 88 s on 16 vCPUs (AMD EPYC).", "Together these used 49 vCPU-minutes."]}}